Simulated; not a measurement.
{"formula": "Tl2MgF8", "space_group": "C2/m", "property": "refractive index and optical absorption", "method": {"name": "r²SCAN by independent particles, moved to HSE06's gap, without excitons, local fields, phonons or spin–orbit coupling", "program": "dft", "known_error": "In our tests on 54 crystals with direct gaps over 1.2 eV, it missed the refractive index measured below the gap by 3% on average, while Abbe numbers were about a quarter too high, and absorption near the edge was often only half the measured."}, "notes": ["If p, d or f levels of Tl form a band edge, spin–orbit coupling mixes them, which can brighten a weak or forbidden transition, though not one that parity forbids, and can shrink the spread between polarisations.", "The onsets rest on HSE06's gap, which is too narrow in such halides, and leave out excitons, which lower a real edge and so take back part of that error. In our tests on five, that gap lay from 1.5 eV under the measured edge of absorption to 0.3 above it.", "The remaining notes are on the crystal's structure and ground state.", "The gap of a halide in r²SCAN is typically 25 to 35% too narrow, by our tests."], "values": {"refractive_index_at_long_wavelengths": 1.61, "electronic_permittivity": 2.59, "refractive_index_at_589_nm": 1.63, "refractive_index_at_589_nm_by_polarisation": {"perpendicular to the ab plane": 1.61, "along b": 1.62, "along a": 1.67}, "birefringence_at_long_wavelengths": 0.062, "birefringence_at_589_nm": 0.064, "abbe_number": 38, "onset_of_direct_absorption_at_1_per_μm_eV": 4.37, "onset_above_band_gap_eV": 0.07, "onset_of_direct_absorption_at_10_per_μm_eV": 5.39, "direct_absorption_at_589_nm_per_μm": 0, "efficiency_of_an_ideal_solar_cell_0.5_μm_thick_by_direct_absorption_percent": 0.0}, "structure": {"cell": {"a": 9.101, "b": 6.9, "c": 4.789, "beta": 107.27}, "sites": [["Tl", "4i", 0.3245, 0, 0.5991], ["Mg", "2a", 0, 0, 0], ["F", "4i", 0.1355, 0, 0.7601], ["F", "4i", 0.4243, 0, 0.2217], ["F", "8j", 0.1431, 0.1915, 0.2608]], "relaxed_in": "r²SCAN", "starting_structure": "a calculated one from the Alexandria database"}, "ground_state": {"method": "r²SCAN", "program": "dft", "energy_above_hull_meV_per_atom": 16, "magnetic_order": "none"}, "notes_on_the_results": {"notes": ["Every transition is moved up by 1.40 eV, which makes the least direct gap 4.31 eV, as in HSE06. That is also its band gap, to within 0.02 eV.", "The transition across r²SCAN's least direct gap, at Γ, is weak: its Kane energy 2|p|²/m is 0.78 eV, as a mean over polarisations. The first transition at that point whose mean Kane energy is 1 eV or more lies 0.97 eV higher.", "Some polarisation reaches 1 per μm at 4.31 eV, and at 4.88 eV all of them do, a spread of 0.57 eV. The first polarisation lies at 31° from c and the last at 14° from a, 90° apart.", "Up to 11 eV, the mean ε₂, smoothed by 0.1 eV, has peaks of 1.8 at 7.4 eV and 1.9 at 9.4 eV."]}, "run_times": {"this_property": ["HSE06 single point with band energies (11 atoms, 75 k-points, bands at 6 k-points): 14 s on 16 vCPUs (AMD EPYC).", "r²SCAN single point with independent-particle optics (11 atoms, 120 k-points, 60-point k-mesh for the optics, 79 bands, k·p interpolation between the k-points): 29 s on 4 vCPUs (Intel Xeon).", "r²SCAN single point with independent-particle optics (11 atoms, 120 k-points, 1 k-point for the optics, 18 empty bands): 11 s on 4 vCPUs (Intel Xeon).", "Together these used 6.4 vCPU-minutes."]}}